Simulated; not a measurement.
{"material": "HfO2 with Al on 6.25% of the cation sites and Ta on 6.25% of the cation sites, as a (001) film at +2% biaxial strain", "series": ["Fluorite oxides with 2 Al on cation sites and 2 Ta on cation sites, in a cell of 32 formula units, as a (001) film at +2% strain: the host changes", "HfO2 with 2 X on cation sites and 2 Ta on cation sites, in a cell of 32 formula units, as a (001) film at +2% strain: the element X changes", "HfO2 with 2 Al on cation sites and 2 Ta on cation sites, in a cell of 32 formula units, as a (001) film: the strain changes"], "method": "Plane-wave PAW DFT in our DFT code, with static nuclei, in a neutral periodic cell of 32 formula units, Hf28Al2Ta2O64. Structures were searched with the learned potential PET-MAD, which also proposed the steps, and relaxed on r²SCAN+rVV10's forces at the k-point (¼, ¼, ¼). Values in r²SCAN, PBEsol and LDA are each relaxed again in that functional, on its own lattice, and HSE06's are single points on the r²SCAN+rVV10 structures. Energies, gaps and charges are taken on four k-points that include Γ, after a search for lower electronic states, which also tries spin in the main method, and in the others if the gap is narrow. A gap is between the last filled and the first empty level there, a defect's included. The smooth cutoff is centred at 570 eV, or 510 eV in HSE06. The film is a bulk cell with no surfaces, whose plane is held at this strain from the same composition's stress-free polar phase (positive is tensile). It can stretch and shear out of that plane. The polar phase's long axis is a, its polar and spacer layers alternate along b, and its polar axis is c. Space groups are those of the pure oxides. Each phase was tested for a plateau by relaxing its atoms further, towards 0.001 eV/Å, and then its cell if they moved, and any fall of over 0.5 meV per formula unit was kept. The cations are in one fixed quasi-random arrangement. Coordinations are Hoppe's effective ones, with their weighted bond lengths. The search for the tetragonal phase leans against forms in which Hf and Zr lose their eighth bond, and of two searches for a sevenfold phase, one that keeps it whole is preferred to one that half collapses. Each rival phase is clamped to the same plane, in the lowest of the orientations that fit it best. The polar phase has the film's named orientation, and is listed again in its own lowest one, which is the fair match for its rivals. Lattices are in the first one's axes. The orientations that are tried follow the pure phase's shape and symmetry, so with dopants or vacancies an untried one can lie lower. The other methods keep the main one's orientations, which needn't be their lowest, as the functionals differ in how far they favour a denser one. A phase that wasn't found may last in an orientation that fits less well. Two cells' levels are lined up by the mean electrostatic potential at their O atoms. There is no vibrational, surface or interface energy.", "known_errors": ["The checks against measurements give mean differences, for r²SCAN+rVV10 unless another method is named. Our marks were set beforehand. A value's is in brackets, and changes between compositions or stresses have to be within 50% of their size, with 80% going the right way.", "The polar phase's lattice constants, against measured ones of HfO2 with Ce, Y or Zr and of ZrO2: 0.6% off on 16 values (mark 1%). This met our marks.", "The HSE06 gap, against a film of Hf0.5Zr0.5O2: 6% too high on 1 value (mark 10%). This met our marks.", "The tetragonal phase's energy over the monoclinic's at 0 K, against the heats of that change in hot HfO2 and ZrO2: 28% too high on 2 values (mark 30%); the change is 98% off. This missed our marks.", "Whether the dopants with which one lab found a high remanent polarisation (Y, La, Sr, Ba, Nd, Sm and Er) favour polar over monoclinic HfO2, at 6.25%, more than those with a low one (Al, Ga, In, Mg, Co and Ni): 42 of 42 pairs go the right way. This met our marks. The order within either group wasn't tested.", "Which way HfO2's phases move with more Y, Sr, Ba, Mg or Ce, against experiment: 5 of 6 go the right way. This met our marks. The wrong one is Mg's.", "Other dopants weren't checked, nor the effects of vacancies or strain.", "VASP's r²SCAN+rVV10 differs by 6% on 23 energies (of 36 meV per formula unit on average).", "In undoped crystals, on 33 energies (of 47 meV per formula unit on average), the differences from the RPA are 6% for r²SCAN+rVV10, 33% for r²SCAN, 13% for PBEsol, 35% for LDA and 50% for HSE06.", "A doped cell's stress-free phases are searched twice, the second time harder. So a lower form may remain.", "Another quasi-random arrangement of the dopants changed 84 energies between phases by 24% on average, and 28 meV per formula unit at most."], "doubts": ["Some of these results are doubtful; see the notes after them."], "energy_over_the_monoclinic_phase_meV_per_formula_unit": {"antipolar orthorhombic (Pbca)": {"r²SCAN+rVV10": 81.5, "r²SCAN": 107.2, "PBEsol": 94.8, "LDA": 79.6, "HSE06": 110.8, "methods_agree_on_the_sign": "yes"}, "tetragonal (P4₂/nmc)": {"r²SCAN+rVV10": 89.2, "r²SCAN": 93.7, "PBEsol": 101.5, "LDA": 104.1, "HSE06": 94.0, "methods_agree_on_the_sign": "yes"}, "best-oriented polar": {"r²SCAN+rVV10": 59.6, "r²SCAN": 72.5, "PBEsol": 74.8, "LDA": 67.9, "HSE06": 77.0, "methods_agree_on_the_sign": "yes"}}, "lowest_of_these": {"r²SCAN+rVV10": "monoclinic", "r²SCAN": "monoclinic", "PBEsol": "monoclinic", "LDA": "monoclinic", "HSE06": "monoclinic"}, "phases": {"polar orthorhombic (Pca2₁)": {"search": "PET-MAD relaxed 1 start, of which 0 kept this phase, and r²SCAN+rVV10 refined 1.", "not_found": "In r²SCAN+rVV10 it distorted past our own limits for counting it as that phase, or changed its variant. It ended 0.32 Å rms from the pure polar phase, with 8 atoms over 0.7 Å from its sites, and 38% of the way to the monoclinic phase. That end lies at +49.9 meV per formula unit from the monoclinic phase."}, "monoclinic (P2₁/c)": {"search": "PET-MAD relaxed 18 starts, of which 18 kept this phase, and r²SCAN+rVV10 refined 1.", "r²SCAN+rVV10": {"a_b_c_A": [5.338, 5.079, 5.076], "angles_deg": [89.6, 99.1, 90.0], "volume_per_cation_site_A3": 33.97, "by_element": {"Al": {"coordination": 5.4, "bond_A": 1.943, "bader_charge_e": 2.6}, "Hf": {"coordination": 6.6, "bond_A": 2.117, "bader_charge_e": 2.72}, "Ta": {"coordination": 6.6, "bond_A": 2.037, "bader_charge_e": 3.04}, "O": {"coordination": 3.3, "bond_A": 2.103, "bader_charge_e": -1.37}}, "mean_stress_in_the_plane_GPa": 0.7}, "r²SCAN": {"a_b_c_A": [5.362, 5.091, 5.086], "angles_deg": [89.6, 99.1, 90.0]}, "PBEsol": {"a_b_c_A": [5.334, 5.08, 5.077], "angles_deg": [89.6, 99.4, 90.0]}, "LDA": {"a_b_c_A": [5.282, 5.04, 5.035], "angles_deg": [89.6, 99.5, 90.0]}, "gap_eV": {"r²SCAN+rVV10": 4.13, "r²SCAN": 4.18, "PBEsol": 3.61, "LDA": 3.57, "HSE06": 5.26}}, "antipolar orthorhombic (Pbca)": {"search": "PET-MAD relaxed 18 starts, of which 18 kept this phase, and r²SCAN+rVV10 refined 1.", "r²SCAN+rVV10": {"a_b_c_A": [5.338, 5.079, 4.88], "angles_deg": [89.9, 90.4, 90.0], "volume_per_cation_site_A3": 33.08, "by_element": {"Al": {"coordination": 4.7, "bond_A": 1.939, "bader_charge_e": 2.59}, "Hf": {"coordination": 6.8, "bond_A": 2.144, "bader_charge_e": 2.73}, "Ta": {"coordination": 6.7, "bond_A": 2.056, "bader_charge_e": 3.04}, "O": {"coordination": 3.3, "bond_A": 2.123, "bader_charge_e": -1.37}}, "mean_stress_in_the_plane_GPa": 8.0}, "r²SCAN": {"a_b_c_A": [5.362, 5.091, 4.898], "angles_deg": [90.0, 90.8, 90.0]}, "PBEsol": {"a_b_c_A": [5.334, 5.08, 4.88], "angles_deg": [89.9, 90.4, 90.0]}, "LDA": {"a_b_c_A": [5.282, 5.04, 4.837], "angles_deg": [90.0, 90.3, 90.0]}, "gap_eV": {"r²SCAN+rVV10": 4.08, "r²SCAN": 4.05, "PBEsol": 3.61, "LDA": 3.6, "HSE06": 5.23}}, "tetragonal (P4₂/nmc)": {"search": "PET-MAD relaxed 17 starts, of which 17 kept this phase, and r²SCAN+rVV10 refined 3.", "r²SCAN+rVV10": {"a_b_c_A": [5.338, 5.079, 5.014], "angles_deg": [89.6, 88.5, 90.0], "volume_per_cation_site_A3": 33.97, "by_element": {"Al": {"coordination": 4.0, "bond_A": 1.811, "bader_charge_e": 2.59}, "Hf": {"coordination": 6.1, "bond_A": 2.111, "bader_charge_e": 2.73}, "Ta": {"coordination": 5.9, "bond_A": 2.007, "bader_charge_e": 3.04}, "O": {"coordination": 2.9, "bond_A": 2.08, "bader_charge_e": -1.37}}, "mean_stress_in_the_plane_GPa": 4.1, "rms_shift_from_the_pure_phase_A": 0.35, "share_of_Hf_and_Zr_with_eight_bonds_of_those_that_vacancies_allow": 0.18}, "r²SCAN": {"a_b_c_A": [5.362, 5.091, 5.032], "angles_deg": [89.6, 88.5, 90.0]}, "PBEsol": {"a_b_c_A": [5.334, 5.08, 5.018], "angles_deg": [89.4, 88.5, 90.0]}, "LDA": {"a_b_c_A": [5.282, 5.04, 4.968], "angles_deg": [89.4, 88.3, 90.0]}, "gap_eV": {"r²SCAN+rVV10": 4.52, "r²SCAN": 4.53, "PBEsol": 4.01, "LDA": 3.98, "HSE06": 5.67}}, "non-polar orthorhombic (Pbcn)": {"search": "PET-MAD relaxed 2 starts, of which 0 kept this phase, and r²SCAN+rVV10 refined 1.", "not_found": "In r²SCAN+rVV10 it relaxed to a structure nearer to the polar phase. It ended 0.14 Å rms from the pure polar phase, with 0 atoms over 0.7 Å from its sites, and 20% of the way to the Pbcn phase. That end lies at +59.6 meV per formula unit from the monoclinic phase."}, "best-oriented polar": {"search": "PET-MAD relaxed 18 starts, of which 17 kept this phase, and r²SCAN+rVV10 refined 1.", "r²SCAN+rVV10": {"a_b_c_A": [5.338, 5.079, 4.933], "angles_deg": [90.7, 90.4, 90.0], "volume_per_cation_site_A3": 33.43, "by_element": {"Al": {"coordination": 5.8, "bond_A": 1.967, "bader_charge_e": 2.6}, "Hf": {"coordination": 6.4, "bond_A": 2.125, "bader_charge_e": 2.73}, "Ta": {"coordination": 6.1, "bond_A": 2.025, "bader_charge_e": 3.04}, "O": {"coordination": 3.2, "bond_A": 2.107, "bader_charge_e": -1.37}}, "mean_stress_in_the_plane_GPa": 4.9}, "r²SCAN": {"a_b_c_A": [5.362, 5.091, 4.954], "angles_deg": [90.6, 90.3, 90.0]}, "PBEsol": {"a_b_c_A": [5.334, 5.08, 4.932], "angles_deg": [90.7, 90.4, 90.0]}, "LDA": {"a_b_c_A": [5.282, 5.04, 4.885], "angles_deg": [90.7, 90.4, 90.0]}, "gap_eV": {"r²SCAN+rVV10": 4.32, "r²SCAN": 4.36, "PBEsol": 3.82, "LDA": 3.8, "HSE06": 5.48}}}, "r²SCAN+rVV10_structure_of_the_polar_start's_end": {"cell_A": [[10.676, 0.0, 0.0], [0.0, 10.157, 0.0], [0.725, -0.101, 9.932]], "fractional_positions": {"Al": "0.0298 0.9874 0.0161; 0.5334 0.4825 0.5146", "Hf": "0.0241 0.0162 0.4947; 0.9880 0.2318 0.2339; 0.9730 0.2315 0.7617; 0.0218 0.5121 0.9960; 0.0076 0.4795 0.5270; 0.9740 0.7418 0.2575; 0.9891 0.7456 0.7511; 0.2346 0.0131 0.2341; 0.2222 0.0173 0.7631; 0.2639 0.2762 0.0271; 0.2763 0.2446 0.4996; 0.2409 0.5102 0.7378; 0.2711 0.7426 0.9933; 0.2581 0.7733 0.5258; 0.5086 0.9790 0.0282; 0.5205 0.0127 0.4932; 0.4917 0.2452 0.2512; 0.4719 0.2393 0.7561; 0.5228 0.5145 0.9958; 0.4743 0.7320 0.2618; 0.7423 0.0122 0.2378; 0.7179 0.0171 0.7645; 0.7588 0.2723 0.0247; 0.7714 0.2400 0.4959; 0.7231 0.5167 0.2622; 0.7347 0.5120 0.7358; 0.7790 0.7484 0.0035; 0.7656 0.7740 0.5261", "Ta": "0.2195 0.5172 0.2624; 0.4884 0.7296 0.7337", "O": "0.1366 0.1372 0.1065; 0.1220 0.1480 0.3635; 0.1346 0.1449 0.6233; 0.0528 0.0886 0.8636; 0.0938 0.3954 0.1609; 0.1895 0.4115 0.4322; 0.0748 0.4011 0.6949; 0.1913 0.4196 0.9207; 0.1409 0.6438 0.1295; 0.0587 0.5931 0.3600; 0.1377 0.6334 0.6147; 0.1211 0.6504 0.8710; 0.0703 0.9079 0.1800; 0.1883 0.9115 0.4100; 0.0963 0.8902 0.6521; 0.1901 0.9103 0.9385; 0.3860 0.1234 0.1194; 0.3727 0.1063 0.3710; 0.3843 0.0983 0.6272; 0.3053 0.1572 0.8668; 0.3268 0.3609 0.2046; 0.4455 0.3442 0.4353; 0.3227 0.3432 0.6713; 0.4385 0.3481 0.9376; 0.3816 0.6022 0.1254; 0.3007 0.6523 0.3602; 0.3983 0.6059 0.6102; 0.3711 0.6058 0.8631; 0.3422 0.8595 0.1525; 0.4348 0.8422 0.4395; 0.3297 0.8372 0.7001; 0.4442 0.8303 0.9130; 0.6360 0.1351 0.1157; 0.6228 0.1501 0.3687; 0.6331 0.1424 0.6250; 0.5518 0.0960 0.8651; 0.5919 0.3926 0.1538; 0.6895 0.4091 0.4380; 0.5701 0.4067 0.6808; 0.6888 0.4169 0.9142; 0.6340 0.6465 0.1227; 0.5534 0.5898 0.3653; 0.6340 0.6380 0.6097; 0.6119 0.6483 0.8585; 0.5733 0.9035 0.2018; 0.6907 0.9196 0.4263; 0.5809 0.8841 0.6642; 0.6865 0.9091 0.9443; 0.8926 0.1010 0.1063; 0.8718 0.1033 0.3650; 0.8847 0.1049 0.6226; 0.8026 0.1605 0.8594; 0.8283 0.3457 0.1956; 0.9417 0.3327 0.4181; 0.8390 0.3589 0.6562; 0.9387 0.3442 0.9404; 0.8888 0.6028 0.1276; 0.8103 0.6519 0.3689; 0.8866 0.6194 0.6186; 0.8692 0.6087 0.8710; 0.8233 0.8419 0.1771; 0.9401 0.8463 0.4384; 0.8274 0.8527 0.7019; 0.9455 0.8465 0.9353"}}, "notes_on_the_results": {"doubts": ["The cell that is listed as tetragonal is so only on average. It has distorted with the cell's own period, and only 18% of the Hf and Zr that could have eight bonds keep them. An undistorted tetragonal phase would lie higher."]}, "run_times": ["one phase's search with PET-MAD, and its r²SCAN+rVV10 relaxations in our DFT code, 10 runs (96 atoms): 192 to 509 s each on 4 vCPUs (AMD EPYC).", "tighter r²SCAN+rVV10 relaxations of the phases in our DFT code, 5 runs (96 atoms): 82 to 432 s each on 8 vCPUs (AMD EPYC 9755, Intel Xeon).", "one phase's r²SCAN+rVV10 relaxations in our DFT code as a clamped film, with starts and steps from PET-MAD, 6 runs (96 atoms): 264 to 493 s each on 4 vCPUs (AMD EPYC).", "r²SCAN+rVV10 single points in our DFT code, with a search for lower electronic states and Bader charges (96 atoms): 898 s on 8 vCPUs (AMD EPYC).", "the phases, bands and saddle relaxed again in r²SCAN, in our DFT code, with steps from PET-MAD (96 atoms): 481 s on 8 vCPUs (AMD EPYC 9755).", "tighter r²SCAN relaxations of the phases in our DFT code (96 atoms): 309 s on 8 vCPUs (AMD EPYC 9755).", "r²SCAN single points in our DFT code, with a search for lower electronic states (96 atoms): 519 s on 8 vCPUs (AMD EPYC 9755).", "the phases, bands and saddle relaxed again in PBEsol, in our DFT code, with steps from PET-MAD (96 atoms): 208 s on 8 vCPUs (AMD EPYC 9755).", "tighter PBEsol relaxations of the phases in our DFT code (96 atoms): 270 s on 8 vCPUs (AMD EPYC 9755).", "PBEsol single points in our DFT code, with a search for lower electronic states (96 atoms): 93 s on 8 vCPUs (AMD EPYC 9755).", "the phases, bands and saddle relaxed again in LDA, in our DFT code, with steps from PET-MAD (96 atoms): 326 s on 8 vCPUs (AMD EPYC 9755).", "tighter LDA relaxations of the phases in our DFT code (96 atoms): 179 s on 8 vCPUs (AMD EPYC 9755).", "LDA single points in our DFT code, with a search for lower electronic states (96 atoms): 99 s on 8 vCPUs (AMD EPYC 9755).", "HSE06 single points in our DFT code, with a search for lower electronic states (96 atoms): 39 s on one H100."]}